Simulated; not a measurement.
{"formula": "Ca2Rh3Si", "space_group": "R-3m", "property": "electric field gradients and quadrupole couplings", "method": {"name": "r²SCAN", "program": "dft", "known_error": "In our tests on 74 crystals, 83 quadrupole couplings of various elements lay typically 10% from the measured ones, and within 25% four times in five, though small ones can be far off."}, "notes": ["The gradients are for atoms at rest. Vzz is the tensor's principal value of largest size. A coupling is the size of eQVzz/h, for the isotope's tabulated quadrupole moment Q (Stone, IAEA, INDC(NDS)-0833, 2021)."], "caution": "Some of these results are doubtful; see the notes after them.", "values": {"sites": {"Ca": {"Vzz_1e21_V_per_m2": 0.71, "asymmetry": 0.0, "Vzz_axis": "along c (towards a neighbouring Ca)", "isotope": "43Ca", "quadrupole_coupling_size_MHz": 0.704, "highest_NQR_line_MHz": 0.151}, "Rh": {"Vzz_1e21_V_per_m2": -9.83, "asymmetry": 0.46}, "Si": {"Vzz_1e21_V_per_m2": -3.42, "asymmetry": 0.0}}}, "structure": {"cell": {"a": 5.528, "c": 11.614}, "sites": [["Ca", "6c", 0, 0, 0.3722], ["Rh", "9d", 0.5, 0, 0.5], ["Si", "3a", 0, 0, 0]], "relaxed_in": "r²SCAN", "starting_structure": "a calculated one from the Open Quantum Materials Database"}, "ground_state": {"method": "r²SCAN", "program": "dft", "energy_above_hull_meV_per_atom": 0, "magnetic_order": "none"}, "notes_on_the_results": {"notes": ["At Rh and Si, a coarser mesh of k-points may change the gradient by up to a quarter, or by 0.04 × 10²¹ V/m² where it is small."]}, "run_times": {"this_property": ["r²SCAN single point with electric field gradients (6 atoms, 16×16×16 k-mesh): 12 s on 16 vCPUs (AMD EPYC).", "r²SCAN single point with electric field gradients (6 atoms, 13×13×13 k-mesh): 23 s on 4 vCPUs (AMD EPYC).", "Together these used 4.7 vCPU-minutes."]}}